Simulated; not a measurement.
{"formula": "AgPbCuO4", "space_group": "Imma", "property": "relaxed structure and formation energy", "method": {"name": "r²SCAN", "program": "dft", "known_error": "On oxides and halides in our tests, it missed measured formation enthalpies by 0.07 eV per atom and volumes by 1% on average. Its competing phases and elements may have used any of our builds. Put on one zero, their energies agreed within 0.13 meV per atom in nine of ten, but about one magnetic run in fifty ended in another state."}, "notes": ["A learned potential took the relaxation's first steps, and DFT finished it. No distortion of lower symmetry was looked for, except any that an order of spins or orbitals brings, so the crystal may be unstable against one.", "The values with spin–orbit coupling rest on a further run, with no atom moved. All the others leave it out. In our tests on four compounds of Pb, formation energies lay 0.12 eV per atom below measured enthalpies on average without the coupling, and 0.03 below with it.", "The hull is built from a list of measured and predicted phases of these elements, in the same method. Most of those were relaxed by a learned potential and then loosely by DFT, which in a few left the potential's cell as it was.", "In our tests the cohesive energies of 22 transition metals missed by 0.4 eV per atom on average, and a compound carries its elements' errors in proportion.", "Without spin–orbit coupling, which lowers free atoms of Tl, Pb, Bi and Po, the cohesive energy is too high.", "A label such as O1 counts that element's sites, in the structure's order.", "The formation energy is relative to fcc Ag, fcc Pb, fcc Cu and O₂ molecules.", "Our list of phases has no other structure of this formula, so none was compared.", "r²SCAN binds monovalent Cu in oxides too weakly against divalent Cu and the metal, by about 0.1 eV for each Cu atom in our test against measurement. So it makes Cu₂O unstable against CuO and Cu, though the real one is stable."], "caution": "Some of these results are doubtful; see the notes after them.", "structure": {"cell": {"a": 5.647, "b": 6.545, "c": 10.159}, "sites": [["Ag", "4e", 0, 0.25, 0.6857], ["Pb", "4a", 0, 0, 0], ["Cu", "4c", 0.25, 0.25, 0.25], ["O", "8h", 0, 0.0644, 0.2284], ["O", "8i", 0.2452, 0.25, 0.9887]], "relaxed_in": "r²SCAN", "before_relaxation": {"source": "a calculated one from the Alexandria database", "space_group": "Imma", "cell": {"a": 5.757, "b": 6.621, "c": 10.335}, "sites": [["Ag", "4e", 0, 0.25, 0.684], ["Pb", "4a", 0, 0, 0], ["Cu", "4c", 0.25, 0.25, 0.25], ["O", "8h", 0, 0.0642, 0.2278], ["O", "8i", 0.2453, 0.25, 0.9862]]}}, "values": {"formation_energy_eV_per_atom": -0.614, "energy_above_hull_meV_per_atom": 91, "cohesive_energy_eV_per_atom": 3.61, "band_gap_eV": 0.16, "gap_is_direct": false, "least_direct_gap_eV": 0.48, "density_g_per_cm3": 7.83, "volume_Å3_per_atom": 13.41, "magnetic_order": "none", "formation_energy_with_spin_orbit_eV_per_atom": -0.58, "band_gap_with_spin_orbit_eV": 0.16, "least_direct_gap_with_spin_orbit_eV": 0.49, "dimensions_of_bonding": 3, "is_polar": false, "nearest_neighbours_Å": {"Cu–O": 1.88, "Pb–O": 2.15, "Ag–O": 2.24}, "neighbours": {"Ag": "4 O (2 at 2.24 and 2 at 2.28 Å) and 2 Ag at 3.11 Å [AgO₄, with angles of 78, 108 and 134°]", "Pb": "6 O (4 at 2.15 and 2 at 2.36 Å) [PbO₆ octahedron, angles 80 to 100°]", "Cu": "6 O (4 at 1.88 and 2 at 2.65 Å) [CuO₄ square, angles 81 to 99°]", "O1": "2 Cu at 1.88 Å (98° apart), 1 Ag at 2.24 Å and 1 Pb at 2.36 Å", "O2": "2 Pb at 2.15 Å, 1 Ag at 2.28 Å and 1 Cu at 2.65 Å"}, "shortest_distances_of_other_pairs_Å": {"Cu–Cu": 2.82, "Pb–Pb": 3.27, "Pb–Cu": 3.33, "Ag–Pb": 3.59, "Ag–Cu": 3.62}, "lowest_mixture_of_other_formulas": [{"formula": "AgCuO2", "space_group": "P6_3/mmc", "share_of_atoms": 0.571, "formation_energy_eV_per_atom": -0.511}, {"formula": "PbO2", "space_group": "P4_2/mnm", "share_of_atoms": 0.429, "formation_energy_eV_per_atom": -0.964, "structure_is_from": "the Materials Project"}], "energy_above_that_mixture_meV_per_atom": 91}, "notes_on_the_results": {"notes": ["With a gap as narrow as this crystal's, r²SCAN can put the wrong valley lowest, as it does in Ge.", "Through its 4 O, Ag shares corners with 6 Pb and 6 Cu. Through its 6 O, Pb shares edges with 2 Pb and 4 Cu, and corners with 6 Ag. Through its 6 O, Cu shares edges with 4 Pb and 2 Cu, and corners with 6 Ag.", "The AgCuO₂ in the mixture lies 28 meV per atom below a measured form, which is in space group C2/m (COD 1509290).", "No lower state came from starting with parallel or opposed spins.", "The band gap is indirect, from a point near k = (0, 0.02, 0.56) to a point near k = (0.5, 0.47, 0.5). The least direct gap lies at Γ. Here k is in the reciprocal axes of the conventional cell.", "Spin–orbit coupling changes the gap by at most a third, and on average narrows the direct gaps by under a third of the least one, so the bands are taken not to be inverted by it.", "In r²SCAN, a gap as narrow as this crystal's is often half the real one, or less."]}, "run_times": {"relaxation_and_ground_state": ["The learned potential PET-MAD, first guess at the structure, which DFT may not use (14 atoms): 11 s on 4 vCPUs (Intel Xeon).", "r²SCAN single point, 14 runs: from 4 s (14 atoms, 72 k-points, light settings) to 17 s (28 atoms, 36 k-points, spin-polarised, light settings) on 4 vCPUs, summing to 2.0 min.", "r²SCAN single point, 4 runs (28 atoms, spin-polarised, light settings): from 20 s (40 k-points) to 27 s (48 k-points) on 16 vCPUs (Intel Xeon), summing to 92 s.", "r²SCAN relaxation (14 atoms, 5×5×5 k-mesh, 6 steps): 18 s on 16 vCPUs (Intel Xeon).", "r²SCAN single point with band energies (14 atoms, 128 k-points, bands at 116 k-points): 6 s on 16 vCPUs (AMD EPYC).", "r²SCAN single point with band energies, 2 runs (14 atoms, 128 k-points): 9 s (bands at 28 k-points) and 10 s (bands at 26 k-points) on 4 vCPUs (AMD EPYC).", "r²SCAN+SOC single point with band energies, 2 runs (14 atoms, 72 k-points): 14 s (with a search for the band edges over many further k-points) and 18 s (bands at 11 k-points) on 16 vCPUs (Intel Xeon).", "Together these used 50 vCPU-minutes."]}}